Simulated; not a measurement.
{"formula": "Ba2Sr", "space_group": "P-3m1", "property": "magnetic moments under pressure", "method": {"name": "r²SCAN, from cells of slightly less and more volume with the shape and atoms relaxed, at 0 K", "program": "dft", "known_error": "In our tests of r²SCAN on three strongly magnetic metals, the net moment's fall with pressure was within 12% of the measured one in two of them, but three times too small in YFe₂, and in 29 crystals whose d ln m/d ln V was 1 or more, another meta-GGA found no magnetic order in half, and typically differed by a factor of two in the rest."}, "caution": "The crystal's structure or ground state is in some doubt; see the notes after the results.", "structure": {"cell": {"a": 7.115, "c": 4.305}, "sites": [["Ba", "2d", "1/3", "2/3", 0.337], ["Sr", "1a", 0, 0, 0]], "relaxed_in": "r²SCAN", "starting_structure": "a calculated one from the Alexandria database"}, "values": {"hydrostatic_bulk_modulus_GPa": 9.2}, "ground_state": {"method": "r²SCAN", "program": "dft", "energy_above_hull_meV_per_atom": 3, "magnetic_order": "antiferromagnetic"}, "notes_on_the_results": {"notes": ["With 2% less and more volume (steps of 0.02 in ln V), and the shape and atoms relaxed, in the same magnetic order, the pressure changes by +0.19 and −0.18 GPa, which is a bulk modulus of 9.2 GPa. Each 1% of volume changes a by 0.34% and c by 0.32%.", "The integral of the spin density's size, which is 0.59 μB per atom, changes by −0.74% when squeezed and by +0.62% when stretched, so d ln m/d ln V is 0.34.", "The remaining notes are on the crystal's structure and ground state.", "DFT often gives a metal weak moments that the real one lacks, so this one's may not be real.", "In its magnetic order, a distortion strains the crystal by up to 1.4% and shifts atoms by up to 0.02 Å, which is averaged out in the structure that is given."]}, "run_times": {"this_property": ["r²SCAN relaxation in a fixed cell, 9 runs (6 atoms, 240 k-points, spin-polarised): from 15 s (1 step) to 28 s (2 steps) on 16 vCPUs (AMD EPYC), summing to 3.4 min."]}}